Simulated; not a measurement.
{"formula": "CuGaTeS", "space_group": "Cc", "property": "surface energy and band edges", "of": {"face": "(1 1 -1)", "terminations": ["Cu, with S at 0.35 Å beneath it as cut", "Te, with Ga at 0.70 Å beneath it as cut"]}, "method": {"name": "r²SCAN on a slab, with HSE06 for the band edges that are marked so", "program": "dft", "known_error": "In our tests on ten faces, ionisation energies were on average 0.4 eV off in HSE06 and 0.8 in r²SCAN, and up to 1.1 and 1.7 too low (MgO), and seven faces' affinities 0.3 and 0.4 eV off on average, and up to 0.9 and 1.2; the surface energy is untested."}, "notes": ["The cut breaks 8.4 Cu–Te (2.58 to 2.59 Å) and 2.8 Ga–S (2.34 Å) bonds per nm², for the two new faces together.", "The slab's two sides differ, so its energy and stress are their means, and any pair of numbers is in the order of the terminations.", "The slab is bare and stoichiometric. A learned potential (PET-OMat) chose its cut and starting positions, from which r²SCAN relaxed it, with its middle held. A reconstruction may have been missed.", "The values leave out spin–orbit coupling.", "The remaining notes are on the crystal's structure and ground state.", "r²SCAN puts Cu's and Ag's filled d levels too high, so such a compound's gap is typically 0.6 to 1.1 eV too narrow, and can close."], "structure": {"cell": {"a": 8.021, "b": 8.025, "c": 6.854, "beta": 124.91}, "sites": [["Cu", "4a", 0, 0.1517, 0], ["Ga", "4a", 0.0433, 0.3916, 0.4996], ["Te", "4a", 0.1456, 0.1189, 0.7502], ["S", "4a", 0.1524, 0.3752, 0.2495]], "relaxed_in": "r²SCAN", "starting_structure": "a calculated one from the Open Quantum Materials Database", "slab": {"atoms": 32, "thickness_A": 20.2, "surface_cell": {"a": 5.67, "b": 6.91, "gamma": 113.7}}}, "values": {"mean_surface_energy_J_per_m2": 0.42, "ionisation_energy_eV": [5.14, 4.84], "electron_affinity_eV": [4.21, 3.92], "ionisation_energy_hse06_eV": [5.66, 5.3], "electron_affinity_hse06_eV": [4.03, 3.67], "mean_tensile_surface_stress_averaged_over_directions_N_per_m": 0.0, "outer_atoms_move_out_from_slab_middle_A": [{"Cu": -0.78}, {"Te": 0.01}]}, "ground_state": {"method": "r²SCAN", "program": "dft", "energy_above_hull_meV_per_atom": 40, "magnetic_order": "none"}, "run_times": {"this_property": ["The learned potential PET-OMat, first guess at the structure, which DFT may not use (8 atoms): 10 s on 4 vCPUs (Intel Xeon).", "The learned potential PET-OMat, screening and relaxations of candidate slabs, 3 runs (at most 128 atoms): from 64 s (1 face) to 2.9 min (13 faces) on 16 vCPUs, summing to 5.3 min.", "r²SCAN relaxation in a fixed cell, 2 runs (16 k-points, cell with vacuum, 5 steps): 42 s (24 atoms) and 78 s (40 atoms) on 16 vCPUs (AMD EPYC).", "r²SCAN relaxation in a fixed cell (24 atoms, 16 k-points, cell with vacuum, 5 steps): 4 s on one H100 GPU.", "r²SCAN single point (24 atoms, 25 k-points, cell with vacuum): 53 s on 16 vCPUs (AMD EPYC).", "r²SCAN single point, 8 runs: from 24 s (8 atoms, 175 k-points) to 2.9 min (32 atoms, 25 k-points, cell with vacuum) on 4 vCPUs, summing to 11 min.", "r²SCAN single point with band energies (40 atoms, 25 k-points, bands at 20 k-points, cell with vacuum): 96 s on 16 vCPUs (AMD EPYC).", "r²SCAN single point with band energies (8 atoms, 5×5×5 k-mesh, bands at 1 k-point): 17 s on 4 vCPUs (Intel Xeon 6975P-C).", "HSE06 single point with band energies (8 atoms, 80 k-points, bands at 4 k-points): 49 s on 16 vCPUs (AMD EPYC).", "r²SCAN single point with band energies (8 atoms, 80 k-points, bands at 1 k-point): 12 s on 4 vCPUs (AMD EPYC).", "r²SCAN single point with band energies, 3 runs (25 k-points, cell with vacuum): from 58 s (32 atoms, bands at 29 k-points) to 76 s (40 atoms, bands at 20 k-points) on 16 vCPUs (AMD EPYC), summing to 3.2 min.", "r²SCAN single point, 4 runs (24 atoms, 9 k-points, cell with vacuum): 21 to 29 s each on 4 vCPUs (AMD EPYC), summing to 1.7 min.", "r²SCAN single point, 5 runs (25 k-points, cell with vacuum): from 20 s (24 atoms) to 45 s (40 atoms) on 16 vCPUs (AMD EPYC), summing to 2.6 min.", "HSE06 single point, 4 runs (24 atoms, 9 k-points, cell with vacuum): 56 to 91 s each on 16 vCPUs (AMD EPYC), summing to 4.7 min.", "r²SCAN relaxation in a fixed cell, 5 runs (16 k-points, cell with vacuum): from 31 s (24 atoms, 5 steps) to 52 s (32 atoms, 6 steps) on 16 vCPUs (AMD EPYC), summing to 3.5 min.", "Together these used 7.4 vCPU-hours and 4 s of an H100.", "These runs were for 5 cuts of its faces together."]}}